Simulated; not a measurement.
{"material": "amorphous Sb₂₁Te₅₉S₂₀", "family": "selector and phase-change alloys", "design": {"base": "Te", "second": "S", "second_percent": 20, "third": "Sb", "third_percent": 21, "fourth": null, "fourth_percent": 0}, "nominal_atomic_percent": {"S": 20.0, "Sb": 21.0, "Te": 59.0}, "method": "One cell of this glass, which learned potentials quenched from the melt and DFT then relaxed. One cell's values scatter about the glass's. The melts were cooled under a load, which was chosen to bring six trial glasses near their measured densities. So fast a quench leaves more disorder than a real glass has, and the composition may really crystallise or unmix. VASP then calculated the cells in r²SCAN+rVV10 at one k-point, without spin. A cell counts as relaxed if no force is over 0.15 eV/Å. A learned potential proposes how the ions follow a strain or a field, and directions in which it slides are pinned. That can leave one cell's modulus a fifth too high. The moduli are Voigt's averages, an upper bound. Neighbours are counted within 0.4 Å of the sum of their covalent radii but not across four-membered rings, and their means are over the atoms. The mean bond length averages each kind of bond's median. The formation energy is from the elements' crystals and molecules, whose runs had their own cutoff and k-meshes, with no correction. The electrons' responses are plain r²SCAN's. The spectrum is of independent electrons on a finer mesh, with the empty bands raised by HSE06's shift. Tauc's line is fitted where α is 100,000 to 400,000 per cm. The index is at 1550 nm, from that spectrum alone. The index leaves out the defects' absorption, below the Tauc gap or under 0.25 eV in r²SCAN. A nearly gapless cell's index can be a fifth from the others'.", "check_against_measurements": {"summary": "Against measurements on chalcogenide films and glasses, this method's mean error, and its root-mean-square error in a change, were: density 3% low and 4% (32 cases, and 1 with no value); Young's modulus 14% low and 20% (32 cases); index 7% high and 11% (18 cases); dielectric constant κ 4% high and 24% (8 cases, and 2 with no value); Tauc gap 22% low and 29% (27 cases). Over amorphous materials of all sorts, they were 1% high and 2% for 50 bond lengths, and 1% high and 13% for 53 coordination numbers. Between like materials the Tauc gap did no better than predicting no change. There were too few cases to judge dielectric constant κ. No formation energy or thermal conductivity was compared.", "properties": {"density": {"bar": "met", "least_change_taken_as_resolved": "10%"}, "Young's modulus": {"bar": "missed, with an error in a change of 20%, against a bar of 13% and 44% for predicting no change", "least_change_taken_as_resolved": "22%"}, "refractive index": {"bar": "missed, with an error in a change of 11%, against a bar of 3.5% and 22% for predicting no change", "least_change_taken_as_resolved": "13%"}, "mean bond length": {"bar": "missed, with an error in a change of 2.7% among films, against a bar of 2% and 22% for predicting no change", "least_change_taken_as_resolved": "4%"}, "mean coordination number": {"bar": "missed, with an error in a change of 13% (15% among films), against a bar of 10% and 69% for predicting no change", "least_change_taken_as_resolved": "17%"}}, "failed": {"Tauc gap, between like materials": "an error in a change of 29%, against a bar of 9% and 24% for predicting no change"}}, "atoms_in_the_cell": {"S": 20, "Sb": 22, "Te": 60}, "density_g_per_cm3": 5.34, "youngs_modulus_gpa": 19.265, "mean_coordination": 2.392, "mean_bond_length_angstrom": 2.74, "formation_energy_ev_per_atom": -0.001, "bulk_modulus_gpa": 17.608, "shear_modulus_gpa": 7.311, "failures": [], "structure_from_the_learned_potential": {"cubic_cell_side_angstrom": 14.895, "positions_angstrom": {"S": [[10.722, 8.146, 7.338], [10.536, 2.125, 7.818], [1.179, 8.278, 7.956], [2.169, 9.557, 14.059], [8.125, 7.396, 0.595], [13.289, 6.665, 8.937], [11.817, 4.924, 6.449], [13.161, 10.445, 8.04], [10.111, 12.976, 0.556], [4.905, 10.16, 8.855], [8.668, 6.732, 11.992], [10.378, 11.276, 5.514], [7.371, 10.449, 3.746], [12.566, 13.188, 2.78], [10.323, 4.578, 14.665], [14.052, 3.415, 9.2], [1.116, 7.027, 11.458], [9.216, 14.824, 3.831], [7.745, 9.2, 7.004], [0.862, 10.528, 11.057]], "Sb": [[11.569, 4.223, 8.798], [6.161, 12.191, 9.906], [8.661, 13.801, 13.549], [6.045, 10.476, 5.845], [10.895, 0.084, 2.081], [2.329, 8.777, 10.164], [6.393, 8.425, 9.717], [7.017, 14.538, 2.534], [0.067, 8.957, 12.804], [13.234, 8.229, 7.01], [12.328, 13.746, 13.823], [14.423, 2.225, 7.08], [10.452, 3.096, 5.533], [14.409, 14.683, 2.052], [10.684, 7.187, 0.777], [10.672, 10.567, 7.85], [9.23, 9.197, 4.841], [14.178, 12.573, 5.503], [8.063, 8.818, 13.249], [8.005, 5.133, 13.72], [2.085, 8.249, 1.186], [0.751, 5.899, 8.688]], "Te": [[7.415, 4.395, 6.166], [2.725, 11.592, 6.49], [13.84, 6.976, 3.28], [13.174, 9.665, 3.525], [10.946, 12.35, 11.685], [4.828, 8.819, 1.822], [4.134, 11.543, 2.57], [1.495, 9.519, 5.13], [13.18, 14.727, 8.721], [12.446, 5.85, 12.486], [5.081, 8.511, 12.382], [8.431, 10.222, 10.578], [3.095, 5.532, 14.628], [7.472, 1.072, 0.125], [13.706, 11.322, 14.527], [4.806, 5.588, 12.438], [1.408, 10.88, 2.637], [4.469, 6.293, 7.821], [14.455, 0.112, 12.082], [8.475, 5.646, 8.421], [6.603, 4.212, 9.932], [1.997, 0.97, 7.754], [8.559, 3.026, 11.673], [0.828, 1.796, 14.405], [4.59, 7.361, 5.318], [5.125, 5.696, 1.728], [11.971, 14.112, 6.322], [1.272, 3.147, 2.138], [3.513, 3.276, 7.031], [4.465, 2.435, 12.084], [4.838, 14.346, 6.487], [12.742, 1.843, 4.099], [7.44, 14.767, 10.768], [0.61, 4.109, 12.912], [9.987, 14.226, 9.855], [10.559, 1.411, 13.532], [7.346, 6.411, 4.302], [1.002, 13.017, 0.111], [10.735, 9.806, 2.205], [2.11, 3.01, 10.823], [4.216, 2.245, 1.469], [0.784, 4.759, 6.0], [5.899, 2.013, 3.669], [5.771, 1.744, 7.989], [3.087, 5.349, 3.682], [12.489, 2.029, 11.646], [6.976, 11.679, 14.671], [4.024, 14.479, 12.571], [3.904, 14.334, 1.247], [9.124, 3.59, 1.749], [13.789, 6.716, 0.384], [10.208, 5.634, 3.369], [12.01, 8.3, 11.365], [7.149, 12.925, 7.011], [5.016, 11.527, 12.74], [10.979, 9.502, 13.662], [0.611, 12.94, 7.988], [13.371, 3.876, 2.27], [1.119, 14.375, 4.307], [3.607, 13.594, 9.973]]}}, "structure_relaxed_by_dft": {"cubic_cell_side_angstrom": 15.056, "positions_angstrom": {"S": [[10.744, 8.505, 7.648], [10.579, 2.108, 7.675], [0.996, 8.138, 7.933], [2.224, 9.829, 14.234], [7.995, 7.305, 0.58], [13.236, 6.695, 9.07], [11.718, 5.094, 6.528], [13.376, 10.593, 8.036], [10.475, 13.11, 0.506], [5.252, 10.746, 9.316], [8.68, 6.556, 12.243], [10.485, 11.337, 5.416], [7.565, 10.363, 3.677], [12.886, 13.511, 2.735], [10.379, 4.48, 14.849], [13.938, 3.354, 9.193], [1.426, 7.245, 11.439], [9.543, 15.015, 3.942], [7.765, 9.574, 7.069], [0.782, 10.656, 11.077]], "Sb": [[11.49, 4.144, 8.792], [6.625, 12.328, 10.591], [8.812, 13.835, 13.862], [6.162, 10.757, 5.652], [11.212, 0.324, 2.174], [2.255, 9.025, 9.955], [6.41, 8.632, 9.855], [7.377, 14.455, 2.837], [0.203, 9.035, 12.862], [13.203, 8.304, 7.125], [12.437, 13.743, 14.0], [14.469, 2.045, 7.181], [10.489, 3.268, 5.439], [14.795, 14.934, 2.032], [11.026, 7.259, 0.723], [10.912, 10.997, 7.813], [9.32, 9.17, 5.049], [14.521, 12.805, 5.484], [8.179, 8.722, 13.428], [8.01, 5.239, 14.238], [2.102, 8.536, 1.223], [0.486, 5.809, 8.81]], "Te": [[7.439, 4.436, 6.144], [2.693, 11.311, 6.879], [14.153, 7.138, 3.511], [13.397, 9.774, 3.752], [11.043, 12.516, 11.77], [4.803, 8.991, 2.09], [4.206, 11.739, 2.747], [1.445, 9.441, 5.21], [13.219, 14.772, 8.815], [12.616, 5.943, 12.954], [5.108, 8.669, 12.513], [8.676, 10.059, 10.688], [3.053, 5.66, 14.652], [7.714, 0.885, 0.393], [13.833, 11.329, 14.67], [4.979, 5.78, 12.677], [1.472, 11.022, 2.845], [4.297, 5.913, 7.74], [14.57, 0.366, 12.01], [8.46, 5.733, 8.407], [6.733, 4.242, 9.968], [1.833, 0.838, 8.254], [8.742, 2.972, 11.66], [0.562, 2.012, 14.187], [4.588, 7.346, 5.367], [4.92, 5.772, 1.768], [12.114, 14.034, 6.379], [1.318, 3.279, 1.994], [3.363, 3.315, 7.026], [4.633, 2.244, 12.497], [4.691, 14.447, 6.903], [12.865, 1.994, 4.103], [7.719, 0.465, 10.906], [0.727, 4.218, 12.59], [10.059, 14.425, 9.948], [10.639, 1.307, 13.666], [7.254, 6.478, 4.332], [0.967, 13.076, 0.168], [10.96, 9.711, 2.335], [2.731, 3.295, 10.821], [4.475, 2.19, 1.399], [0.619, 4.61, 6.147], [5.613, 1.468, 3.845], [5.768, 1.831, 7.968], [2.839, 5.346, 3.606], [12.41, 1.974, 11.614], [7.332, 11.478, 15.0], [3.278, 14.833, 12.583], [3.768, 14.655, 0.558], [9.383, 3.576, 1.833], [13.903, 6.854, 0.579], [10.386, 5.738, 3.345], [12.141, 8.269, 11.574], [7.193, 13.425, 6.192], [5.349, 11.758, 13.117], [11.091, 9.621, 13.797], [0.63, 13.182, 8.102], [13.639, 4.021, 2.265], [1.249, 14.741, 4.405], [3.996, 13.809, 10.05]]}}, "run_times": ["melt and quench on a learned NEP in LAMMPS, and an anneal on PET-MAD-S 1.6, 6 runs (98 to 102 atoms): 613 to 1,032 s each on 4 vCPUs (AMD EPYC, Intel Xeon).", "r²SCAN+rVV10 relaxation in VASP, 6 runs (98 to 102 atoms): 1,502 to 3,619 s each on 16 vCPUs (AMD EPYC, Intel Xeon).", "r²SCAN response to a field in VASP (98 atoms): 8,765 s on 16 vCPUs (AMD EPYC).", "r²SCAN+rVV10 force constants in VASP (98 atoms): 750 s on 16 vCPUs (Intel Xeon).", "r²SCAN+rVV10 elastic constants in VASP, 6 runs (98 to 102 atoms): 1,084 to 1,585 s each on 16 vCPUs (AMD EPYC, Intel Xeon).", "HSE06 levels in VASP, 4 runs (98 to 102 atoms): 189 to 234 s each on 16 vCPUs (AMD EPYC, Intel Xeon).", "r²SCAN optical spectrum in VASP, 4 runs (98 to 102 atoms): 574 to 1,151 s each on 16 vCPUs (AMD EPYC).", "r²SCAN response to a field in VASP, with no result, 3 runs: 100 to 7,718 s each on 16 vCPUs (AMD EPYC, Intel Xeon)."]}